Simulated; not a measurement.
{"formula": "La2FeInO6", "space_group": "P2_1/c", "property": "altermagnetism and spin splitting", "method": {"name": "r²SCAN+U (U = 2.5 eV on Fe)", "program": "dft", "known_error": "Its classing of a given order agreed with a second analysis for all 137 antiferromagnets in our tests, so it is as sure as the calculated order and structure."}, "notes": ["The remaining notes are on the crystal's structure and ground state.", "In our tests on oxides, the gap in r²SCAN with a U missed measured ones by 0.5 eV on average, and was about as often too wide as too narrow.", "r²SCAN+U can choose the wrong magnetic order, or give one to a crystal that really has none."], "structure": {"cell": {"a": 5.649, "b": 5.79, "c": 9.871, "beta": 125.18}, "sites": [["La", "4e", 0.2622, 0.0473, 0.7501], ["Fe", "2a", 0, 0, 0], ["In", "2d", 0.5, 0, 0.5], ["O", "4e", 0.1445, 0.0318, 0.2417], ["O", "4e", 0.2483, 0.7113, 0.0533], ["O", "4e", 0.339, 0.1964, 0.0504]], "relaxed_in": "r²SCAN+U (U = 2.5 eV on Fe)", "starting_structure": "a guess, made by putting other elements into a known structure and scaling its cell"}, "values": {"is_altermagnet": false, "largest_spin_moment_within_a_sphere_μB": 4.01, "best_other_order_less_best_altermagnet_meV_per_magnetic_atom": -1.1}, "ground_state": {"method": "r²SCAN+U", "program": "dft", "energy_above_hull_meV_per_atom": 24, "magnetic_order": "antiferromagnetic"}, "notes_on_the_results": {"notes": ["In the calculated order, spins are opposed in all of the Fe–Fe pairs at 5.65 Å and in half at 5.70 Å. The real crystal's pattern can be another.", "It isn't an altermagnet, since a translation takes one spin's atoms to the other's, which makes the two spins' bands the same at every k-point. Of the orders that were searched, the best altermagnet lies 1.1 meV per Fe higher. That compares the best order of each sort on the structure and k-points of the search's rougher runs, and so leaves out what each gains by relaxing. The two oppose about the same shares of the near pairs of spins, so a list of orders by those shares may show them as one."]}}